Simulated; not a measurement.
{"formula": "Nd3Ru4Ge13", "space_group": "Pm-3n", "property": "relaxed structure and formation energy", "method": {"name": "r²SCAN", "program": "our DFT code", "known_error": "On compounds of trivalent lanthanides with 4f in the core in our tests, it missed measured volumes by 1.5% and five formation enthalpies by 0.1 eV per atom on average. Its competing phases and elements may have used any of our builds. Put on one zero, their energies agreed within 0.13 meV per atom in nine of ten, but about one magnetic run in fifty ended in another state."}, "notes": ["A learned potential took the relaxation's first steps, and DFT finished it. No distortion of lower symmetry was looked for, except any that an order of spins or orbitals brings, so the crystal may be unstable against one.", "The hull is built from a list of measured and predicted phases of these elements, in the same method. Most of those were relaxed by a learned potential and then loosely by DFT, which in a few left the potential's cell as it was.", "The states at the Fermi level are averaged over about 0.1 eV.", "A label such as Ge1 counts that element's sites, in the structure's order.", "The formation energy is relative to double hcp Nd, hcp Ru and diamond Ge.", "Our list of phases has no other structure of this formula, so none was compared.", "Nd is calculated as trivalent, with its 4f electrons held in the core, so their moment and levels are left out. Its PAW file is pslibrary's, regenerated with an added f projector that was set by agreement with VASP.", "Holding 4f in the core leaves false steps in formation energy from one lanthanide to the next. The energy above the hull mostly cancels these steps. A frozen 4f shell overstates the lanthanides' contraction."], "values": {"formation_energy_eV_per_atom": -0.416, "energy_above_hull_meV_per_atom": 80, "band_gap_eV": 0.0, "states_at_fermi_level_per_eV_per_atom": 0.39, "unenhanced_sommerfeld_coefficient_mJ_per_K2_per_mol_of_atoms": 0.93, "density_g_per_cm3": 7.87, "volume_Å3_per_atom": 18.8, "magnetic_order_without_4f_moments": "none", "dimensions_of_bonding": 3, "is_polar": false, "nearest_neighbours_Å": {"Ru–Ge": 2.49, "Ge–Ge": 2.66, "Nd–Ru": 3.21}, "neighbours": {"Nd": "4 Ru at 3.21 Å and 12 Ge at 3.24 Å", "Ru": "6 Ge at 2.49 Å and 3 Nd at 3.21 Å", "Ge1": "12 Ge at 2.97 Å [icosahedron]", "Ge2": "2 Ru at 2.49 Å, 2 Ge at 2.66 and 2.97 Å and 3 Nd at 3.24 Å"}, "lowest_mixture_of_other_formulas": [{"formula": "NdRuGe3", "space_group": "I4mm", "share_of_atoms": 0.75, "formation_energy_eV_per_atom": -0.608, "structure_is_by_analogy": true}, {"formula": "Ru2Ge3", "space_group": "Pbcn", "share_of_atoms": 0.125, "formation_energy_eV_per_atom": -0.326, "structure_is_from": "the Materials Project"}, {"formula": "Ge", "share_of_atoms": 0.125}], "energy_above_that_mixture_meV_per_atom": 80}, "structure": {"cell": {"a": 9.093}, "sites": [["Nd", "6c", 0.25, 0, 0.5], ["Ru", "8e", 0.25, 0.25, 0.25], ["Ge", "2a", 0, 0, 0], ["Ge", "24k", 0, 0.1461, 0.2926]], "relaxed_in": "r²SCAN", "before_relaxation": {"source": "a calculated one from the Materials Project", "space_group": "Pm-3n", "cell": {"a": 9.158}, "sites": [["Nd", "6c", 0.25, 0, 0.5], ["Ru", "8e", 0.25, 0.25, 0.25], ["Ge", "2a", 0, 0, 0], ["Ge", "24k", 0, 0.1457, 0.2949]]}}, "notes_on_the_results": {"notes": ["The relaxed crystal is itself among the listed phases, one from the Materials Project, and the Materials Project or the COD lists a sample in its space group.", "No lower state came from starting with parallel or opposed spins."]}, "run_times": {"relaxation_and_ground_state": ["The learned potential PET-OMat, first guess at the structure, which DFT may not use (40 atoms): 11 s on 4 vCPUs (Intel Xeon).", "Our DFT code, r²SCAN single point, 10 runs: from 20 s (40 atoms, 4×4×4 k-mesh, light settings) to 1.8 min (80 atoms, 32 k-points, spin-polarised, light settings) on 16 vCPUs, summing to 7.3 min.", "Our DFT code, r²SCAN single point (40 atoms, 54 k-points, light settings): 36 s on 4 vCPUs (Intel Xeon).", "Our DFT code, r²SCAN relaxation, 2 runs (40 atoms): 28 s (54 k-points, 5 steps) and 34 s (128 k-points, 2 steps) on 16 vCPUs (Intel Xeon).", "Our DFT code, r²SCAN single point with band energies (40 atoms, 54 k-points, bands at 28 k-points): 28 s on 16 vCPUs (Intel Xeon).", "Together these used 2.4 vCPU-hours."]}}